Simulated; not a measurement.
{"material": "amorphous As₂₀In₈Se₄₆Te₂₆", "nominal_atomic_percent": {"As": 20.0, "In": 8.0, "Se": 46.0, "Te": 26.0}, "how_its_cells_were_made": "A learned potential (a NEP) cooled 6 melts of about 100 atoms (starting temperature 1200 K) at 0.7 K/ps, under 0.3 GPa, and another, PET-MAD, annealed them. VASP, in r²SCAN+rVV10 without spin, then relaxed each glass's atoms and volume at 0 K. The melts were cooled under a load, which was chosen to bring six trial glasses near their measured densities. So fast a quench leaves more disorder than a real glass has, and the composition may really crystallise or unmix.", "cell": "Number 6 of 6. One cell's values scatter about the glass's.", "atoms_in_the_cell": {"As": 20, "In": 8, "Se": 46, "Te": 26}, "structure": {"method": "A learned potential's quench, last relaxed in r²SCAN+rVV10 by our DFT code.", "cubic_cell_side_angstrom": 14.559, "positions_angstrom": {"As": [[7.37, 10.37, 12.76], [2.1, 7.78, 12.36], [7.02, 5.41, 13.19], [11.11, 0.11, 14.38], [0.63, 13.71, 0.07], [12.48, 3.46, 4.28], [11.83, 4.49, 8.37], [2.96, 6.4, 4.63], [9.02, 3.63, 3.62], [5.79, 11.67, 6.31], [10.73, 6.75, 3.52], [8.34, 13.35, 4.44], [13.63, 7.84, 8.69], [5.87, 3.34, 1.39], [5.85, 0.6, 6.31], [5.79, 13.57, 12.38], [3.16, 2.41, 8.86], [6.56, 8.13, 6.72], [12.02, 1.8, 10.96], [13.51, 2.86, 0.43]], "In": [[8.03, 1.66, 13.36], [8.06, 9.16, 3.68], [2.81, 11.28, 11.49], [14.13, 6.44, 2.04], [0.79, 4.66, 10.36], [4.57, 3.0, 12.33], [1.74, 0.38, 11.5], [5.79, 4.43, 5.97]], "Se": [[6.06, 2.5, 7.77], [0.11, 6.42, 12.16], [10.48, 2.42, 5.17], [1.88, 12.89, 9.65], [7.96, 4.16, 0.55], [4.99, 13.34, 2.93], [8.0, 5.33, 4.95], [11.57, 11.35, 13.19], [10.69, 13.74, 4.11], [4.72, 5.27, 13.73], [3.53, 4.44, 10.12], [14.0, 14.38, 12.73], [5.09, 6.46, 7.57], [5.64, 8.73, 4.54], [12.31, 8.25, 2.43], [1.76, 6.67, 0.6], [12.3, 4.81, 1.08], [13.93, 2.82, 6.15], [5.41, 11.65, 11.01], [10.0, 8.34, 5.15], [8.08, 7.61, 1.47], [5.56, 13.42, 7.98], [1.93, 2.67, 13.18], [5.71, 10.01, 8.05], [0.62, 6.23, 4.44], [12.13, 5.69, 5.25], [6.96, 12.35, 14.22], [2.77, 13.32, 13.52], [8.23, 11.45, 6.0], [12.59, 0.94, 1.58], [12.39, 4.16, 10.77], [3.7, 4.15, 4.43], [10.87, 2.19, 13.08], [8.6, 11.27, 2.2], [0.64, 2.99, 2.18], [4.23, 0.96, 10.52], [9.5, 4.0, 8.76], [0.75, 2.11, 9.6], [1.12, 9.89, 12.96], [11.45, 6.83, 8.88], [8.56, 8.08, 10.91], [8.26, 0.52, 6.15], [7.74, 14.46, 11.36], [7.2, 3.56, 11.61], [9.08, 0.56, 0.95], [5.51, 1.45, 14.42]], "Te": [[2.24, 13.26, 3.27], [2.81, 10.13, 3.2], [2.91, 8.62, 9.9], [11.37, 12.81, 11.02], [12.52, 9.09, 12.45], [5.45, 7.73, 10.72], [7.0, 1.94, 3.39], [11.72, 11.01, 7.09], [13.89, 11.94, 9.03], [5.52, 8.62, 13.38], [3.57, 7.42, 2.18], [2.23, 14.42, 5.85], [2.16, 1.45, 0.84], [10.13, 1.58, 9.09], [10.28, 7.4, 12.71], [9.97, 9.47, 9.01], [14.04, 12.0, 3.85], [0.45, 5.84, 7.84], [13.55, 9.08, 6.23], [4.97, 11.31, 1.38], [9.08, 12.0, 9.74], [11.23, 11.57, 2.76], [14.14, 0.28, 6.21], [1.13, 10.59, 7.28], [0.44, 10.45, 1.74], [9.26, 9.42, 0.19]]}}, "density": {"method": "The volume that VASP's r²SCAN+rVV10 gave after the learned potential's quench.", "known_error": "It was about 4% under the measured density in 32 chalcogenide glasses and films.", "g_per_cm3": 5.04}, "thermal_conductivity": {"method": "Calculated by the harmonic theory of Allen and Feldman, in r²SCAN+rVV10 without spin, by our plane-wave PAW DFT code. That relaxed the cell's atoms again at its volume, to 0.003 eV/Å, and found its force constants by perturbation theory, at 300 eV and Γ. They were interpolated to 4×4×4 wavevectors, with the long-ranged forces of the Born charges. A mode's diffusivity sums its couplings to the others by the heat flux, and we gave that sum's delta function a Gaussian's standard deviation of 0.35 meV, which is four spacings of the lower half of the modes. The modes have Bose–Einstein statistics, and the structure is frozen at every temperature. Anharmonicity, the long free paths of sound waves, any electrons' heat and a film's interfaces are left out.", "known_error": "It usually reads low, and it failed its check on changes. For about 35 chalcogenide glasses and films at room temperature, it gave a median of about 0.75 of the measured value, and 0.6 to 1.15 for eight in ten. Most bulk selenides read about 0.7, as did Ge₂Sb₂Te₅, the best-measured film, while one laboratory's films and two Te-rich glasses mostly read high. It followed the changes among bulk Ge–Ga–Se glasses, but among like tellurides it did worse than assuming none. Other temperatures are unchecked, and many such glasses soften or crystallise below 600 K.", "at_300_k_w_per_m_k": 0.137, "along_x_y_and_z_at_300_k_w_per_m_k": [0.15, 0.147, 0.114], "by_temperature_w_per_m_k": {"100 K": 0.126, "150 K": 0.132, "200 K": 0.135, "250 K": 0.136, "300 K": 0.137, "400 K": 0.138, "500 K": 0.138, "600 K": 0.138}}, "dielectric_response": {"method": "Perturbation theory in r²SCAN+rVV10 by our DFT code, on one shifted k-point, with the ions' part from the harmonic modes at Γ. One soft mode can dominate that part in a cell.", "known_error": "These weren't checked against measurements, and defect levels in a quenched cell's gap can inflate them. In 99 chalcogenide cells the electronic constant was a median 6% above that of a method in VASP, and the static one 9%. In this cell, the program warned that the k-points may be too few for this response.", "electronic_dielectric_constant": 10.7, "static_dielectric_constant": 19.9, "mean_born_charges_e": {"As": 1.9, "In": 3.36, "Se": -1.65, "Te": 0.43}}, "run_times": ["r²SCAN+rVV10 relaxation, perturbation theory with a field and Allen–Feldman sums in our DFT code (100 atoms): 1,191 s on 16 vCPUs (AMD EPYC)."]}